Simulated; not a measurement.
{"formula": "Rh2SnSb", "space_group": "P2_1/m", "property": "Mössbauer parameters", "of": {"nucleus": "119Sn"}, "method": {"name": "r²SCAN", "program": "dft", "known_error": "In our tests its isomer shifts missed 27 measured ones by 0.12 mm/s on average, and its splittings were typically a quarter off, and too large for tin(II)."}, "notes": ["The parameters are for atoms at rest. Velocities are for the γ ray of 23.87 keV. The splitting has the sign of eQVzz, for the excited level's tabulated quadrupole moment Q of −132 mb (Stone, IAEA, INDC(NDS)-0833, 2021).", "The isomer shift is against CaSnO₃ or SnO₂, from the density at the nucleus by a straight line that is fitted to the measured shifts of 27 sites. How well it ranks similar crystals hasn't been tested.", "Spin–orbit coupling is left out, which can move the gradients at and beside Sn and Sb. In our tests it moved some heavy elements' by next to nothing, and Bi's in Bi₂Se₃ by over half.", "Where the asymmetry is near 1, the signs and Vzz's axis say little."], "structure": {"cell": {"a": 5.831, "b": 3.877, "c": 6.564, "beta": 90.02}, "sites": [["Rh", "2e", 0.0049, 0.25, 0.2896], ["Rh", "2e", 0.5069, 0.25, 0.1985], ["Sn", "2e", 0.6962, 0.25, 0.5841], ["Sb", "2e", 0.2015, 0.25, 0.9115]], "relaxed_in": "r²SCAN", "starting_structure": "a calculated one from the Open Quantum Materials Database"}, "values": {"sites": {"Sn": {"isomer_shift_mm_per_s": 1.72, "quadrupole_splitting_mm_per_s": -0.71, "Vzz_1e21_V_per_m2": 7.55, "asymmetry": 0.92, "Vzz_axis": "at 82° to its shortest bond (to Rh)"}}}, "ground_state": {"method": "r²SCAN", "program": "dft", "energy_above_hull_meV_per_atom": 0, "magnetic_order": "none"}, "notes_on_the_results": {"notes": ["By Löwdin's projections, Sn's valence shell holds 1.40 s and 2.60 p electrons, of which the p orbital along the axis of Vzz holds 0.83 electrons, and the two across it 0.89 each on average. These counts move charge from anions to cations, so they compare only between sites with like neighbours, and to about 0.03 electron. In our tests an imbalance of under 0.2 electron followed the gradient poorly. In a few test crystals an s electron was worth about +3.6 mm/s of shift, and a p electron −0.4."]}, "run_times": {"this_property": ["r²SCAN single point with electric field gradients, 2 runs (8 atoms): 21 s (1,232 k-points) and 28 s (2,700 k-points) on 16 vCPUs (AMD EPYC).", "r²SCAN single point (8 atoms, 600 k-points): 16 s on 16 vCPUs (AMD EPYC).", "Together these used 17 vCPU-minutes."]}}